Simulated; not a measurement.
{"material": "amorphous SiO₂/largely crystalline HfO₂ with an oxide layer of Sc, at 3.6×10¹⁴ cations/cm²", "family": "thinner and thicker dipole layers between amorphous silica and largely crystalline hafnia", "design": {"dopant": "Sc", "codopant": null, "share": 50, "cations": 4}, "added_cations_1e14_per_cm2": {"Sc": 3.63}, "method": "Learned potentials made this structure. NEP89 quenched the two films, and PET-MAD relaxed them, and then, with every mass set to 25 u, melted the middle of the stack at 5000 K, held it at 3200 K for 4.5 ps, cooled it to 1400 K in 9 ps and then to 100 K, and relaxed it. r²SCAN at 500 eV (PAW, Γ point, dipole correction) then relaxed it for up to 12 steps, towards 0.12 eV/Å. Atoms tagged 0 stayed where the potentials put them, and those tagged 2 moved as one body. The undoped stacks' and crystalline oxides' values were calculated beforehand in the DFT code, with the same PAW files. A threshold shift is the vacuum step of a blank, which is the same stack with a layer of HfO₂, less this stack's. The blank's layer has as many cations as this one. What HSE06 adds to the blank is taken from a blank with eight. No cell was tested for whether bonds still join the silica to the hafnia.", "check_against_measurements": "At this dose the method failed its check. With La, Al and Y, mean shifts from the blank were 0.165 V off, where predicting no shift gives 0.166, though the three came out in the measured order. From the stack with no layer, which wasn't the check's zero, they were 0.05 V off. The measured values were interpolated or scaled from other doses, and the other elements and quantities are unchecked at this one. Measured with Sc alone, in other stacks: −0.05 V for a whole film of its oxide, with fixed charge taken out (Adachi et al., ECS Transactions 11(4), 157, 2007).", "limits": "There is no silicon channel, gate metal or fixed charge, and the layer was put at the interface by hand. The potentials have no explicit long-range electrostatics. PET-MAD's energies favour large dipoles more than r²SCAN's do, so it probably exaggerates differences between layers. The slab's free faces can set its gap. The melt's height is fixed by an assumed volume for each oxide, which the added thickness mostly repeats.", "note": "This is one small glass. Its step scatters from glass to glass by 0.6 to 1.2 V, depending on the layer, so only the mean of many is a prediction. A state's shares are as the DFT code divides it among the atoms, and another division would give other shares.", "zero_of_the_shifts": "The blank only adds HfO₂ to HfO₂, which should shift nothing, yet its vacuum step lies 0.21 ± 0.05 V from that of the stack with no layer, for an unknown cause. So the zero of these shifts is unsure by about that much, and those from the blank were mostly more negative than the measured ones. This layer's mean shift is negative from the blank and positive from the stack with no layer, so the calculation doesn't show which way it moves a threshold.", "threshold_shift_of_all_cells_V": {"mean": -0.007, "standard_error": 0.067, "cells": 128, "mean_from_the_stack_with_no_layer": 0.206}, "r2SCAN": {"vacuum_step_hafnia_less_silica_eV": -2.186, "slab_gap_eV": 3.824, "highest_filled_state_shares": {"Si": 0.02, "O": 0.95, "Hf": 0.01, "Sc": 0.02}, "lowest_empty_state_shares": {"Si": 0.0, "O": 0.41, "Hf": 0.59, "Sc": 0.0}, "threshold_shift_V": 0.213, "largest_force_left_eV_per_angstrom": 0.106, "dopants": {"Sc": {"effective_coordination_number": 4.99, "oxygen_bond_angstrom": 2.099, "share_of_its_oxygens_on_Si": 0.47, "share_of_its_oxygens_on_Hf": 0.76}}, "Si_O_Si_bridges": 41, "oxygens_on_one_Si": 14, "O_O_bonds": 0}, "structure_from_the_learned_potentials": {"cell_angstrom": [10.5, 10.5, 27.0], "elements": "Si O O O O O Si Si Si O O Si O O O O Si O Si O O Si Si O O O Si O O Si O O Si Si O Si O Si O O Si Si Si O O O O O Si O O O O O O O O O Si O O O Si O Si O Si O O O Si O Hf Hf Hf O O O O O O O O O O O O Hf Hf Hf O O Hf Hf Hf O Hf Hf O Hf Hf O O O O O Hf O O O Hf Hf O Hf O O O Hf O Hf O O O O O O O O Hf O O O O O O Hf Hf Hf O Hf O O O O O Sc O O Sc O Sc O O Sc", "tags": "1110001011101001010110000001010001111000110010010101001010110110100101012222112221122111111211222121212111221111211122122111122222122121222111221111111111", "positions_angstrom": [[9.004, 6.75, 10.813], [9.19, 5.578, 9.678], [5.455, 0.583, 10.335], [1.648, 9.165, 5.458], [3.771, 7.743, 5.08], [7.476, 1.032, 5.721], [4.485, 3.228, 12.538], [8.667, 5.42, 8.134], [6.479, 5.996, 11.432], [7.768, 9.95, 10.698], [1.186, 4.938, 11.577], [5.131, 8.196, 5.867], [7.424, 7.144, 10.816], [7.151, 5.95, 8.014], [3.136, 3.356, 7.023], [4.98, 6.225, 10.935], [9.757, 3.975, 6.111], [6.421, 6.073, 13.085], [4.71, 3.02, 6.995], [6.056, 2.773, 12.25], [1.97, 4.14, 9.285], [0.182, 9.459, 6.074], [2.316, 7.725, 5.776], [6.136, 0.165, 7.743], [9.752, 8.157, 5.736], [8.655, 4.036, 7.3], [6.038, 0.501, 6.183], [1.522, 0.721, 13.82], [9.465, 2.635, 5.306], [2.102, 3.844, 10.871], [4.958, 1.707, 6.057], [1.26, 6.576, 5.357], [10.224, 6.617, 5.921], [4.218, 7.656, 11.109], [3.642, 1.922, 13.069], [7.274, 3.07, 11.079], [10.354, 5.705, 14.437], [5.891, 5.716, 7.025], [1.317, 1.88, 8.324], [0.708, 3.971, 6.828], [5.983, 1.378, 9.014], [0.942, 6.864, 14.797], [0.189, 0.71, 8.483], [9.818, 6.382, 7.493], [7.895, 6.264, 16.26], [0.458, 9.828, 7.649], [9.933, 0.17, 5.358], [8.631, 2.799, 11.909], [9.016, 1.282, 6.074], [1.538, 3.392, 13.778], [6.062, 6.858, 5.851], [10.263, 0.243, 9.976], [9.345, 1.273, 7.695], [4.539, 5.926, 7.916], [3.442, 7.787, 9.699], [2.402, 7.455, 7.386], [6.513, 10.495, 12.961], [9.585, 5.311, 5.183], [9.372, 9.758, 10.944], [3.413, 7.506, 12.479], [4.741, 8.423, 7.437], [5.344, 8.788, 11.324], [1.998, 2.02, 12.987], [5.104, 2.772, 8.539], [6.288, 10.086, 11.383], [5.697, 9.625, 5.36], [1.774, 3.389, 7.894], [9.171, 6.018, 12.258], [5.662, 4.224, 6.425], [2.393, 6.139, 14.556], [3.788, 7.325, 8.193], [7.248, 2.189, 9.715], [4.404, 4.546, 21.48], [7.904, 9.798, 21.499], [6.154, 1.881, 20.384], [7.904, 0.766, 20.106], [0.903, 10.368, 16.2], [3.704, 3.756, 11.214], [6.155, 8.504, 21.868], [4.405, 3.293, 19.896], [7.908, 8.548, 19.913], [6.57, 1.471, 15.189], [4.299, 4.362, 13.693], [6.152, 5.693, 21.913], [6.15, 0.447, 21.92], [6.343, 9.361, 17.208], [4.058, 2.72, 16.0], [4.465, 5.834, 17.766], [4.696, 10.197, 18.056], [8.006, 5.042, 17.857], [6.221, 6.918, 18.276], [4.404, 0.765, 20.098], [0.942, 5.893, 17.861], [9.936, 2.559, 16.55], [4.403, 9.8, 21.496], [0.903, 0.767, 20.099], [0.904, 4.547, 21.486], [5.957, 2.611, 16.718], [4.406, 8.545, 19.912], [4.448, 6.566, 13.936], [7.902, 4.546, 21.484], [10.004, 1.451, 18.187], [2.654, 0.45, 21.916], [1.534, 2.353, 11.449], [2.553, 4.775, 17.284], [1.418, 2.668, 16.172], [2.655, 7.136, 20.393], [9.65, 3.254, 21.859], [9.398, 1.414, 14.901], [0.808, 7.128, 16.399], [2.79, 4.141, 15.359], [0.589, 10.209, 18.139], [9.657, 8.506, 21.869], [7.969, 8.176, 17.246], [5.821, 1.367, 18.231], [8.147, 9.049, 15.328], [7.904, 6.021, 20.1], [9.653, 1.884, 20.388], [4.534, 5.761, 15.846], [9.655, 7.137, 20.394], [2.656, 5.694, 21.914], [4.377, 10.453, 16.102], [9.43, 6.689, 18.353], [2.765, 7.006, 18.366], [2.704, 0.407, 18.095], [2.655, 3.254, 21.851], [0.899, 3.294, 19.902], [9.655, 0.449, 21.92], [2.654, 1.883, 20.382], [7.903, 3.294, 19.899], [10.048, 4.422, 17.441], [9.654, 5.694, 21.914], [0.905, 6.019, 20.1], [8.418, 3.995, 14.201], [0.904, 8.544, 19.912], [6.253, 9.848, 14.992], [0.904, 9.801, 21.495], [6.154, 7.136, 20.392], [6.153, 3.252, 21.853], [10.348, 10.091, 14.338], [7.945, 3.221, 16.871], [5.934, 4.377, 17.814], [4.405, 6.019, 20.095], [2.654, 8.506, 21.866], [9.762, 8.181, 10.638], [2.614, 1.003, 15.997], [5.304, 8.196, 14.597], [0.616, 8.278, 14.116], [10.284, 4.367, 12.796], [9.475, 9.258, 17.837], [8.238, 5.903, 14.247], [6.95, 4.604, 10.771], [9.657, 10.158, 12.491], [7.866, 2.139, 13.756]]}, "structure_after_r2SCAN": {"cell_angstrom": [10.5, 10.5, 27.0], "elements": "Si O O O O O Si Si Si O O Si O O O O Si O Si O O Si Si O O O Si O O Si O O Si Si O Si O Si O O Si Si Si O O O O O Si O O O O O O O O O Si O O O Si O Si O Si O O O Si O Hf Hf Hf O O O O O O O O O O O O Hf Hf Hf O O Hf Hf Hf O Hf Hf O Hf Hf O O O O O Hf O O O Hf Hf O Hf O O O Hf O Hf O O O O O O O O Hf O O O O O O Hf Hf Hf O Hf O O O O O Sc O O Sc O Sc O O Sc", "tags": "1110001011101001010110000001010001111000110010010101001010110110100101012222112221122111111211222121212111221111211122122111122222122121222111221111111111", "positions_angstrom": [[9.0, 6.681, 10.863], [9.168, 5.558, 9.681], [5.438, 0.61, 10.292], [1.648, 9.165, 5.458], [3.771, 7.743, 5.08], [7.476, 1.032, 5.721], [4.533, 3.068, 12.409], [8.667, 5.42, 8.134], [6.521, 5.872, 11.554], [7.747, 9.89, 10.506], [1.322, 4.86, 11.561], [5.131, 8.196, 5.867], [7.41, 7.062, 10.945], [7.151, 5.95, 8.014], [3.136, 3.356, 7.023], [4.944, 6.251, 11.431], [9.757, 3.975, 6.111], [6.595, 5.697, 13.172], [4.71, 3.02, 6.995], [6.112, 2.66, 12.145], [2.001, 4.194, 9.237], [0.182, 9.459, 6.074], [2.316, 7.725, 5.776], [6.136, 0.165, 7.743], [9.752, 8.157, 5.736], [8.655, 4.036, 7.3], [6.038, 0.501, 6.183], [1.529, 0.488, 13.523], [9.465, 2.635, 5.306], [2.199, 3.786, 10.784], [4.958, 1.707, 6.057], [1.26, 6.576, 5.357], [10.224, 6.617, 5.921], [4.163, 7.71, 11.174], [3.69, 1.729, 12.857], [7.28, 3.046, 10.98], [10.497, 5.391, 14.326], [5.891, 5.716, 7.025], [1.317, 1.88, 8.324], [0.708, 3.971, 6.828], [5.984, 1.379, 8.97], [0.981, 6.671, 14.543], [0.189, 0.71, 8.483], [9.818, 6.382, 7.493], [7.94, 6.11, 16.07], [0.458, 9.828, 7.649], [9.933, 0.17, 5.358], [8.666, 2.814, 11.77], [9.016, 1.282, 6.074], [1.573, 3.137, 13.56], [6.062, 6.858, 5.851], [10.269, 0.198, 9.964], [9.345, 1.273, 7.695], [4.539, 5.926, 7.916], [3.469, 7.635, 9.731], [2.402, 7.455, 7.386], [6.598, 10.438, 12.805], [9.585, 5.311, 5.183], [9.325, 9.724, 10.884], [3.303, 7.702, 12.501], [4.741, 8.423, 7.437], [5.344, 8.78, 11.163], [2.047, 1.796, 12.742], [5.104, 2.772, 8.539], [6.297, 10.057, 11.242], [5.697, 9.625, 5.36], [1.774, 3.389, 7.894], [9.213, 5.833, 12.235], [5.662, 4.224, 6.425], [2.449, 5.98, 14.32], [3.788, 7.325, 8.193], [7.284, 2.157, 9.624], [4.413, 4.457, 21.219], [7.913, 9.71, 21.237], [6.163, 1.793, 20.122], [7.913, 0.678, 19.844], [1.038, 10.105, 15.944], [3.801, 3.651, 11.078], [6.165, 8.415, 21.606], [4.414, 3.204, 19.634], [7.917, 8.459, 19.651], [6.658, 1.34, 14.984], [4.302, 4.183, 13.567], [6.161, 5.604, 21.651], [6.16, 0.359, 21.658], [6.334, 9.207, 16.995], [4.046, 2.591, 15.778], [4.459, 5.717, 17.511], [4.704, 10.091, 17.816], [7.959, 4.932, 17.701], [6.279, 6.767, 18.043], [4.413, 0.677, 19.837], [0.93, 5.799, 17.606], [9.859, 2.552, 16.209], [4.413, 9.711, 21.234], [0.913, 0.678, 19.837], [0.913, 4.459, 21.224], [5.967, 2.485, 16.467], [4.415, 8.457, 19.65], [4.451, 6.444, 13.701], [7.912, 4.457, 21.222], [10.014, 1.403, 17.873], [2.663, 0.361, 21.655], [1.612, 2.256, 11.224], [2.55, 4.682, 17.022], [1.389, 2.522, 15.938], [2.665, 7.047, 20.131], [9.66, 3.165, 21.597], [9.424, 1.063, 14.83], [0.843, 7.021, 16.128], [2.743, 3.968, 15.129], [0.576, 10.17, 17.863], [9.666, 8.418, 21.607], [8.005, 8.054, 17.021], [5.847, 1.248, 17.979], [8.182, 8.908, 15.135], [7.914, 5.933, 19.839], [9.662, 1.796, 20.126], [4.605, 5.794, 15.629], [9.665, 7.048, 20.132], [2.665, 5.606, 21.652], [4.41, 10.327, 15.86], [9.448, 6.646, 18.11], [2.763, 6.908, 18.118], [2.727, 0.354, 17.849], [2.664, 3.166, 21.589], [0.908, 3.205, 19.64], [9.664, 0.36, 21.658], [2.663, 1.794, 20.12], [7.913, 3.205, 19.637], [10.019, 4.349, 17.252], [9.663, 5.606, 21.652], [0.915, 5.93, 19.838], [8.81, 3.53, 14.257], [0.914, 8.456, 19.65], [6.279, 9.697, 14.815], [0.913, 9.712, 21.233], [6.164, 7.048, 20.13], [6.162, 3.163, 21.591], [10.39, 9.855, 14.188], [7.903, 3.13, 16.724], [5.886, 4.25, 17.566], [4.414, 5.93, 19.833], [2.663, 8.418, 21.604], [9.731, 8.132, 10.706], [2.637, 0.869, 15.764], [5.416, 8.072, 14.256], [0.517, 8.008, 13.791], [10.364, 4.135, 12.619], [9.475, 9.208, 17.594], [8.376, 5.489, 14.219], [6.841, 4.562, 10.672], [9.486, 10.228, 12.425], [8.042, 1.722, 13.521]]}, "run_times": ["melt and quench of 2 cells with the learned potential PET-MAD, 64 runs (154 atoms): 1,883 to 4,346 s each on 4 vCPUs (AMD EPYC, Intel Xeon).", "r²SCAN relaxation, 128 runs (154 atoms): 101 to 874 s each on 16 vCPUs (AMD EPYC, Intel Xeon).", "HSE06 single point, 4 runs (154 atoms): 328 to 434 s each on 16 vCPUs (AMD EPYC)."]}